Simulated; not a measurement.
{"film": "amorphous In–Ga–Zn oxide (In:Ga:Zn = 3:2:1)", "defect": "one added H", "method": "Plane-wave PAW DFT in VASP 6.6.1, with the potentials In_d, Ga_d_GW, Zn, O and H, at 450 eV, in a periodic amorphous cell of about 72 metal atoms, made self-consistent at the one k-point (¼, ¼, ¼). Each run begins with a rough one in PBEsol, which in a charged cell gives a BRMIX warning, as it starts from neutral atoms. Every run is a single point at a structure that r²SCAN relaxed in our DFT code, in a cell that a learned potential had quenched. A defect's structure is a minimum from a search about one site. It needn't be the lowest there, nor its charge the stable one. The cell has one defect for about 100 O, and a uniform background cancels any charge. Its O are matched to the perfect film's by the least movement, which also names any vacant site, and a distance from the defect is from the nearest of that site and its H. r²SCAN and LAK are meta-GGAs, and HSE06 is a screened hybrid. A shift is a core electron's binding energy, as XPS sees it, less its element's mean in the perfect cell. An initial-state shift has no hole, and is that of the depth of r²SCAN's 1s level, for the metals too. A shift with the hole comes from the cost in total energy of taking an electron from one atom's O 1s, In 3d, Ga 2p or Zn 2p shell and out of the cell, while the valence electrons relax, without spin, and the atoms and the other core electrons are held. That cost less the 1s level's depth is set against its mean over eight O, or two atoms of that metal, drawn at random from the perfect cell, and the difference is added to the initial-state shift. A defect's cell is aligned with the perfect one on the levels of the half of the atoms that lie furthest from the defect. The atoms described are any hydroxyl's O, the nearest metal to any H on metal and, where electrons are trapped, the nearby metal or pair of metals whose spheres gain most s electrons in r²SCAN. Beside an H, those must also match the metals that hold the electrons in our DFT code. If that leaves no O or no metal, the most changed one is added, which is that within 4 Å whose 1s level the defect moves most, up or down. In, Ga and Zn count as bonded to O within 2.65, 2.35 and 2.5 Å, and to H within 2.45, 2.2 and 2.25, and H to O within 1.3.", "film's_making": "The film is modelled by 8 cubic, periodic and stoichiometric cells of 174 atoms, with no surface and no hydrogen of their own. A learned potential cooled each from a melt, at 10 K/ps from 1,900 to 700 K, at no pressure. r²SCAN relaxed the cells to zero pressure, though a cube keeps a shear stress of about 1 GPa, and aged them: it put a vacancy (neutral, and +2) or a proton at each O, or a hydride beside each metal atom, relaxed, undid that and relaxed again, and kept any form that was over 0.04 eV lower with no O–O or metal–metal bond. A wider search can still find lower ones. A sputtered or ALD film isn't made so, and its structure may differ.", "known_errors": "An initial-state shift can have the wrong sign beside a defect: in our first 450 or so defects, r²SCAN's hole added 0.4 to 1.0 eV at a hydroxyl, and took 0.3 to 1.0 eV from a metal with trapped electrons, 0.2 ± 0.1 from a hydride's metal and 0.1 ± 0.2 from an O beside a vacancy. Beside a charged defect that was alone, with no free carriers, the shifts would be roughly 0.2 eV higher for each positive charge and lower for each negative one, which can be 100% of them, and that isn't added. The few drawn atoms leave the zero of the shifts with a hole unsure by about 0.04 eV, or 8% of a shift of 0.5 eV. In five defects' cells, a cutoff of 600 eV or four k-points moved r²SCAN's shifts by at most 0.01 eV, or 2% of their mean size. Between gases, such shifts were within about 5% of those of PySCF with all electrons, though each metal had only two or three gases. No larger cell was tried, and no second code has repeated a film.", "lab_check": "Against hydroxyls' measured O 1s shifts in eight crystalline hydroxides and oxyhydroxides, r²SCAN's were 14% (0.16 eV) off on average, mostly too small, which passes our bar of 25%. LAK's and HSE06's were 12% off. In amorphous InGaZnO₄, ZnGa₂O₄ and ZnAl₂O₄, seven separations of O 1s from a metal's line, less the same in that metal's own oxide, were 92% (0.23 eV) off in r²SCAN, which misses that bar, though the sources themselves scatter by 0.1 to 0.3 eV. The shifts of metal–metal bonds in GaSe and InSe had the right sign and were 33% too small, but are too few for a test. No shift at a vacancy or a hydride was checked.", "series": "XPS shifts: added H atoms in amorphous In–Ga–Zn oxide (In:Ga:Zn = 3:2:1)", "cell": {"name": "cell 2, site 82", "atoms_with_no_defect": "In36 Ga24 Zn12 O102", "side_Å": 13.08, "film's_density_g/cm³": 6.15}, "charge": "−1", "hydrogen_is": "H on metal", "atoms_within_4_Å_of_the_defect_or_described_below,_by_their_numbers_in_this_cell,_xyz_in_Å": "H 174: 0.00 0.00 0.00; In 1: -1.56 0.75 0.13; In 10: 0.41 -1.34 -1.43; O 125: 1.46 -1.39 0.70; O 167: 1.98 0.16 -1.64; O 173: -1.63 -0.72 -1.94; Ga 55: 0.24 -1.53 2.15; Ga 40: 2.68 0.09 0.33; O 79: -1.29 -0.52 2.31; O 82: -1.06 2.15 -1.39; O 103: 2.31 1.79 0.80; O 143: -1.82 2.33 1.44; O 132: -3.44 -0.14 0.20; Ga 57: 1.72 1.76 -2.50; O 93: -0.25 -3.39 -1.07; In 3: -1.51 1.15 -3.08; Zn 65: -1.67 1.37 3.09; O 101: 2.13 -2.67 -1.80; Zn 62: 2.90 -2.72 0.23", "about_this_form": ["This form came from a search for H on metal, which usually isn't the lowest at this charge: in r²SCAN a hydroxyl beside a metal–metal bond is often lower."], "atoms": [{"line": "O 1s of atom 173", "is": "the most changed O within 4 Å", "neighbours_(and_how_many_O_each_metal_has)": "In at 2.19 Å (6 O), In at 2.19 Å (5 O), In at 2.23 Å (5 O), In at 2.50 Å (6 O), In at 2.54 Å (5 O)", "from_the_defect_Å": 2.64, "in_the_perfect_film": "In at 2.12 Å (6 O), In at 2.22 Å (5 O), In at 2.24 Å (5 O), In at 2.30 Å (5 O)", "moved_from_there_Å": 0.41, "initial-state_shift_in_r²SCAN_eV": 0.03, "of_which_the_change_from_the_perfect_film_eV": -0.49, "shift_with_the_hole_eV": {"r²SCAN": -0.2, "LAK": -0.19, "HSE06": -0.16}}, {"line": "In 3d of atom 1", "is": "the nearest metal to an H on metal", "neighbours": "O at 2.06, 2.08, 2.12, 2.54 and 2.54 Å; H at 1.74 Å; nearest metal Zn at 3.03 Å", "from_the_defect_Å": 1.74, "in_the_perfect_film": "O at 2.07, 2.10, 2.11, 2.11 and 2.22 Å; nearest metal Zn at 2.94 Å", "moved_from_there_Å": 0.03, "initial-state_shift_in_r²SCAN_eV": -0.34, "of_which_the_change_from_the_perfect_film_eV": 0.05, "shift_with_the_hole_eV": {"r²SCAN": -0.43, "LAK": -0.47, "HSE06": -0.47}}], "other_atoms_within_4_Å": {"columns": "the atom (and its neighbours), its distance from the defect in Å, its initial-state shift in r²SCAN, and the change in that from the perfect film, in eV", "rows": ["In 10 (6 O and 1 H, was 6 O) 2.00 0.44 0.19", "O 125 (InGa2Zn) 2.13 0.43 -0.17", "O 167 (In2Ga2) 2.57 0.39 0.04", "Ga 55 (4 O) 2.65 0.33 0.16", "Ga 40 (5 O) 2.70 -0.10 0.05", "O 79 (In2GaZn, was InGaZn) 2.70 -0.05 0.11", "O 82 (In2Zn) 2.77 -0.71 -0.34", "O 103 (InGaZn) 3.03 -0.83 0.05", "O 143 (InGaZn) 3.28 -0.43 0.23", "O 132 (In3) 3.45 -0.36 0.24", "Ga 57 (4 O) 3.51 0.23 0.07", "O 93 (In2Ga) 3.56 0.05 -0.01", "In 3 (5 O) 3.62 0.31 -0.19", "Zn 65 (4 O) 3.77 -0.16 0.18", "O 101 (In2GaZn) 3.86 0.20 -0.09", "Zn 62 (5 O) 3.98 0.27 -0.02"]}, "initial-state_shifts_in_r²SCAN_of_the_cell's_102_O": {"mean_change_from_the_perfect_film_of_the_10_within_4_Å_eV": -0.04, "greatest_eV": {"here": 0.95, "at_the_same_sites_in_the_perfect_film": 0.97}, "number_over_+0.8_eV": {"here": 3, "at_the_same_sites_in_the_perfect_film": 3}}, "rough_addition_to_the_shifts_beside_the_defect_if_it_were_alone,_with_no_background_or_free_carriers,_as_a_point_charge_in_the_film's_calculated_static_permittivity_eV": -0.18, "mean_seconds_for_one_hole_on_16_vCPUs,_with_the_last_two_starting_from_r²SCAN's_orbitals": {"the start in PBEsol": 319, "r²SCAN": 548, "LAK": 733, "HSE06": 3560}, "run_times": ["r²SCAN ground state, with core levels and field gradients, in VASP, 2 runs (174 to 175 atoms): 671 to 1,129 s each on 16 vCPUs (Intel Xeon).", "single points with a core hole in r²SCAN, then LAK, then HSE06, in VASP, 2 runs (175 atoms): 4,316 to 6,008 s each on 16 vCPUs (AMD EPYC, Intel Xeon).", "LAK ground state, with core levels and field gradients, in VASP (175 atoms): 808 s on 16 vCPUs (Intel Xeon).", "HSE06 ground state, with core levels and field gradients, in VASP (175 atoms): 3,672 s on 16 vCPUs (Intel Xeon)."]}